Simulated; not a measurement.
{"formula": "Th2Pt3CuAl4", "space_group": "P-4m2", "property": "electric field gradients and quadrupole couplings", "method": {"name": "r²SCAN", "program": "dft", "known_error": "These runs use the DFT code's usual PAW data, as the ground state did."}, "notes": ["The gradients are for atoms at rest. Vzz is the tensor's principal value of largest size. A coupling is the size of eQVzz/h, for the isotope's tabulated quadrupole moment Q (Stone, IAEA, INDC(NDS)-0833, 2021). A site's number counts its element's sites in the structure's order.", "Spin–orbit coupling is left out, which can move the gradients at and beside Th and Pt. In our tests it moved some heavy elements' by next to nothing, and Bi's in Bi₂Se₃ by over half.", "At Th, Cu, Al1, Al2 and Al3, a coarser mesh of k-points may change the gradient by up to a quarter, or by 0.04 × 10²¹ V/m² where it is small.", "The gradients are those of the magnetic state, whose order, uneven filling of the orbitals or slight distortion can give a site a gradient or an asymmetry that the structure's symmetry forbids. Where it makes a site's atoms differ, the largest is given. An NQR line leaves out the hyperfine field of that order, which would split it."], "caution": "Some of these results are doubtful; see the notes after them.", "structure": {"cell": {"a": 4.277, "c": 10.285}, "sites": [["Th", "2g", 0, 0.5, 0.2452], ["Pt", "1a", 0, 0, 0], ["Pt", "2g", 0, 0.5, 0.6344], ["Cu", "1b", 0.5, 0.5, 0], ["Al", "1c", 0.5, 0.5, 0.5], ["Al", "1d", 0, 0, 0.5], ["Al", "2g", 0, 0.5, 0.8756]], "relaxed_in": "r²SCAN", "starting_structure": "a calculated one from the Alexandria database"}, "values": {"sites": {"Th": {"Vzz_1e21_V_per_m2": 24.1, "asymmetry": 0.25, "isotope": "229Th", "quadrupole_coupling_size_MHz": 1810, "highest_NQR_line_MHz": 536}, "Pt1": {"Vzz_1e21_V_per_m2": -14.5, "asymmetry": 0.0, "Vzz_axis": "along c"}, "Pt2": {"Vzz_1e21_V_per_m2": 5.35, "asymmetry": 0.56, "Vzz_axis": "along c (towards a neighbouring Al)"}, "Cu": {"Vzz_1e21_V_per_m2": -1.35, "asymmetry": 0.0, "isotope": "63Cu", "quadrupole_coupling_size_MHz": 7.16, "highest_NQR_line_MHz": 3.58}, "Al1": {"Vzz_1e21_V_per_m2": -0.45, "asymmetry": 0.0, "isotope": "27Al", "quadrupole_coupling_size_MHz": 1.58, "highest_NQR_line_MHz": 0.475}, "Al2": {"Vzz_1e21_V_per_m2": -0.29, "asymmetry": 0.0, "isotope": "27Al", "quadrupole_coupling_size_MHz": 1.03, "highest_NQR_line_MHz": 0.309}, "Al3": {"Vzz_1e21_V_per_m2": 1.03, "asymmetry": 0.36, "isotope": "27Al", "quadrupole_coupling_size_MHz": 3.64, "highest_NQR_line_MHz": 1.07}}}, "ground_state": {"method": "r²SCAN", "program": "dft", "energy_above_hull_meV_per_atom": 10, "magnetic_order": "ferromagnetic", "kind_of_order_is_decided_in_this_method": false}, "notes_on_the_results": {"notes": ["At Pt1, a coarser mesh of k-points changes the gradient by 5%.", "By Löwdin's projections in the DFT code, Pt1's d orbitals hold 9.01 electrons, and dxy + dx²−y² − (dxz + dyz)/2 − dz² is +0.02, with z along the axis of Vzz; Pt2's d orbitals hold 8.98 electrons, and dxy + dx²−y² − (dxz + dyz)/2 − dz² is −0.02, with z along the axis of Vzz. These counts move charge from anions to cations, so they compare only between sites with like neighbours, and to about 0.03 electron. A positive imbalance makes Vzz more positive, but uneven p orbitals, which aren't counted, often outweigh it.", "The gradient at Pt1 and Pt2 is what is left of large parts that cancel.", "We haven't compared a gradient at Th, Pt1 and Pt2 with measurement, so the known error doesn't cover it.", "The remaining notes are on the crystal's structure and ground state.", "The magnetic order is undecided, since the lowest states are too close to rank with confidence. DFT often gives a metal weak moments that the real one lacks, so this one's may not be real."]}, "run_times": {"this_property": ["r²SCAN single point with electric field gradients (10 atoms, 2,250 k-points, spin-polarised): 2.4 min on 16 vCPUs (Intel Xeon).", "r²SCAN single point with electric field gradients on a coarser k-mesh as a check (10 atoms, 968 k-points, spin-polarised): 3.7 min on 4 vCPUs (Intel Xeon).", "r²SCAN single point (10 atoms, 486 k-points, spin-polarised): 39 s on 16 vCPUs (Intel Xeon).", "Together these used 64 vCPU-minutes."]}}